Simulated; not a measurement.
{"formula": "TiCu5Zn4", "space_group": "P4/mmm", "property": "Bader charges", "method": {"name": "r²SCAN, with Bader's analysis of the density", "program": "our DFT code", "known_error": "In our tests on over 100 crystals, our DFT code's and VASP's mean charges of an element differed by 0.01 e in the median, and by about 0.3 e at most, in perchlorates, where our DFT code's match a calculation with all the electrons."}, "notes": ["Sites are numbered by element in the order of the structure's list, and are given only where an element's atoms differ by 0.05 e or more.", "A Bader charge is not an oxidation state: in a salt it's usually smaller, and in an alloy it also counts how the atoms share the space.", "Our own script averages the atoms' charges, and gives any maximum of the density on a bond between two like atoms of a non-metal or metalloid to those atoms.", "Electrons between the atoms, as in an electride, count as an atom's unless the density has a maximum there.", "The remaining notes are on the crystal's structure and ground state.", "r²SCAN can give a metal moments that are too large, or that the real one lacks, and can choose the wrong order."], "caution": "The crystal's structure or ground state is in some doubt; see the notes after the results.", "values": {"mean_charges_e": {"Ti": 1.21, "Cu": -0.37, "Zn": 0.16}, "charges_of_unlike_sites_e": {"Cu1": -0.17, "Cu2": -0.67, "Cu3": -0.17}, "mean_basin_volumes_Å3": {"Ti": 11.1, "Cu": 13.6, "Zn": 12.3}}, "structure": {"cell": {"a": 2.851, "c": 15.75}, "sites": [["Ti", "1a", 0, 0, 0], ["Cu", "1d", 0.5, 0.5, 0.5], ["Cu", "2h", 0.5, 0.5, 0.1126], ["Cu", "2h", 0.5, 0.5, 0.306], ["Zn", "2g", 0, 0, 0.208], ["Zn", "2g", 0, 0, 0.4031]], "relaxed_in": "r²SCAN", "starting_structure": "a calculated one from the Alexandria database"}, "ground_state": {"method": "r²SCAN", "program": "our DFT code", "energy_above_hull_meV_per_atom": 31, "magnetic_order": "antiferromagnetic", "kind_of_order_is_decided_in_this_method": false}, "notes_on_the_results": {"notes": ["The remaining notes are on the crystal's structure and ground state.", "The magnetic order is undecided, since the lowest states are too close to rank with confidence."]}, "run_times": {"this_property": ["Our DFT code, r²SCAN single point with Bader charges (20 atoms, 338 k-points, spin-polarised): 51 s on 16 vCPUs (AMD EPYC)."]}}